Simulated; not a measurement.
{"formula": "BaCu2GeS4", "space_group": "P3_121", "property": "point defect", "of": {"defect": "Cu vacancy"}, "method": {"name": "r²SCAN supercell at one k-point, searched from several starting structures in PBEsol, corrected for its size, and set against HSE06's band edges", "program": "VASP 6.6.1, with our DFT code for the band edges and the permittivity, and pydefect 0.10.1 for the correction"}, "notes": ["Charges from +1 to −1 were calculated, in a supercell of 72 atoms whose images lie 10.8 Å apart. There, at one mean-value k-point, away from Γ, VASP relaxed six defect structures with PBEsol, and then, with r²SCAN, the best at each charge that the defect held. A relaxation stops, often at its first step in the second functional, once it is predicted to gain under 4 meV more in the first or 8 meV in the second, and that gain is counted. One that runs out of steps may have up to 50 meV left. The size correction (after Kumagai and Oba) uses a static permittivity of 10.3 to 10.4 by axis.", "The remaining notes are on the crystal's structure and ground state.", "A measured crystal that otherwise matches it is reported with a distortion to a lower symmetry, which the calculated one lacks.", "r²SCAN puts Cu's and Ag's filled d levels too high, so such a compound's gap is typically 0.6 to 1.1 eV too narrow, and can close."], "structure": {"cell": {"a": 6.229, "c": 15.446}, "sites": [["Ba", "3a", 0.4318, 0, "1/3"], ["Cu", "6c", 0.0684, 0.4218, 0.4221], ["Ge", "3b", 0.2886, 0, "5/6"], ["S", "6c", 0.0461, 0.5306, 0.0528], ["S", "6c", 0.0944, 0.7632, 0.498]], "relaxed_in": "r²SCAN", "starting_structure": "a measured one from the Crystallography Open Database"}, "values": {"host_band_gap_eV": 2.39, "stable_charges": [0, -1], "transition_levels": [{"charges": "0/-1", "above_valence_band_eV": 0.1, "below_conduction_band_eV": 2.29, "kind": "shallow acceptor"}], "formation_energy_with_fermi_level_at_valence_band_top_eV": {"0": 1.18, "-1": 1.28}, "formation_energy_with_fermi_level_in_mid_gap_eV": 0.09, "growth_for_these_energies": {"favours_the_defect": "most", "chemical_potentials_from_elements_at_0_K_eV": {"Cu": -0.05}, "in_equilibrium_with": ["solid Ba₂GeS₄ (structure by analogy)", "solid Cu₃GeS₄ from Alexandria"]}, "opposite_growth": {"chemical_potentials_from_elements_at_0_K_eV": {"Cu": 0.0}, "in_equilibrium_with": ["elemental Cu"], "adds_to_formation_energy_eV": 0.05}}, "ground_state": {"method": "r²SCAN", "program": "our DFT code", "energy_above_hull_meV_per_atom": 0, "magnetic_order": "none"}, "notes_on_the_results": {"notes": ["Aligned by the mean electrostatic potential, HSE06's valence-band top lies 0.67 eV below r²SCAN's, and its conduction-band bottom 0.24 eV above r²SCAN's, whose gap is 1.48 eV with the supercell's settings. Unless it is said below, a deep level stays put while those edges move, so its depth changes by that edge's shift.", "The level (0/−1) is shallow: no deeper state of its hole was found by a search that began in PBEsol, and a hydrogen-like model with a calculated band mass of 0.77 free-electron masses binds it by roughly 0.098 eV.", "At a charge of −1, its 4 nearest S (at first 2.33 to 2.39 Å away) move about 0.05 Å outwards.", "With the Fermi level less than 1.11 eV below the conduction-band bottom its energy is below zero, so it would form until it had pushed the Fermi level back.", "The remaining notes are on the crystal's structure and ground state.", "The crystal's relaxation began in space group P3_1 with 24 atoms in the primitive cell, and ended within 0.03 Å of the higher symmetry of space group P3_121."], "on_the_method": {"known_error": "This sort of defect wasn't checked systematically, but donors' levels deeper than 0.1 eV were 0.4 eV from measured ones on average, and anion vacancies' 0.6 eV; formation energies were 0.5 eV off for Schottky and Frenkel pairs, nearly all in halides, and a like calculation of neutral oxygen vacancies was 0.8 eV off."}}, "run_times": {"this_property": ["Our DFT code, r²SCAN single point (24 atoms, 36 k-points): 27 s on 4 vCPUs (Intel Xeon Platinum 8259CL).", "Our DFT code, HSE06 single point with band energies (24 atoms, 36 k-points, bands at 1 k-point): 4.3 min on 16 vCPUs (AMD EPYC).", "Our DFT code, r²SCAN single point with band energies (24 atoms, 50 k-points, bands at 4 k-points): 38 s on 4 vCPUs (Intel Xeon Platinum 8488C).", "Our DFT code, r²SCAN DFPT Γ-point phonons, permittivity and Born charges with their ground state (24 atoms, 50 k-points, further k-points of its own for the field's response): 4.0 min on 16 vCPUs (AMD EPYC).", "pydefect, finite-size charge corrections, 6 runs: 2 to 3 s each on 4 vCPUs, summing to 14 s.", "Its runs, timed or not, include those on the perfect crystal, and any on an element, but not those behind its hull of competing phases."]}}